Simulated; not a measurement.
{"formula": "CsGdPo2", "space_group": "R-3m", "property": "electric field gradients and quadrupole couplings", "method": {"name": "r²SCAN+rVV10", "program": "dft", "known_error": "In our tests on 74 crystals, none a known magnet or with a U, 83 quadrupole couplings lay typically 10% from the measured ones, but small ones can be far off, and in four salts with nearly degenerate d orbitals Fe's Mössbauer splittings were mostly 1.6 to 3 times too large."}, "notes": ["The gradients are for atoms at rest. Vzz is the tensor's principal value of largest size. A coupling is the size of eQVzz/h, for the isotope's tabulated quadrupole moment Q (Stone, IAEA, INDC(NDS)-0833, 2021).", "Spin–orbit coupling is left out, which can move the gradients at and beside Gd and Po. In our tests it moved some heavy elements' by next to nothing, and Bi's in Bi₂Se₃ by over half.", "The gradient at Gd is less sure than the known error says: in our tests on three metals, Gd's was 0.4 to 1.6 times the measured one.", "We haven't compared a gradient at Po with measurement, so the known error doesn't cover it.", "The gradients are those of the magnetic state, whose order, uneven filling of the orbitals or slight distortion can give a site a gradient or an asymmetry that the structure's symmetry forbids. Where it makes a site's atoms differ, the largest is given. An NQR line leaves out the hyperfine field of that order, which would split it.", "The remaining notes are on the crystal's structure and ground state.", "Nearly all the compounds of Po from which the hull is built are copies of like elements' compounds, so a missing competing phase is likelier than usual.", "Without spin–orbit coupling, the gap in r²SCAN+rVV10 of a compound of Pb, Bi or Po can be far wider than the real one, as it is in PbTe and Bi₂Te₃.", "With spin–orbit coupling a gap in r²SCAN+rVV10 is usually too narrow, so it needn't be nearer the real one than the gap without.", "r²SCAN+rVV10 can choose the wrong magnetic order, or give one to a crystal that really has none."], "structure": {"cell": {"a": 4.637, "c": 27.101}, "sites": [["Cs", "3a", 0, 0, 0], ["Gd", "3b", 0, 0, 0.5], ["Po", "6c", 0, 0, 0.2318]], "relaxed_in": "r²SCAN+rVV10", "starting_structure": "a guess, made by putting other elements into another crystal's structure, with its cell estimated from like compounds, by learned potentials and a fit to DFT's volumes"}, "values": {"sites": {"Cs": {"Vzz_1e21_V_per_m2": -8.71, "asymmetry": 0.0, "Vzz_axis": "along c", "isotope": "133Cs", "quadrupole_coupling_size_MHz": 0.723, "highest_NQR_line_MHz": 0.155}, "Gd": {"Vzz_1e21_V_per_m2": 0.6, "asymmetry": 0.13, "isotope": "155Gd", "quadrupole_coupling_size_MHz": 18.3, "highest_NQR_line_MHz": 9.19}, "Po": {"Vzz_1e21_V_per_m2": -0.79, "asymmetry": 0.11}}}, "ground_state": {"method": "r²SCAN+rVV10", "program": "dft", "energy_above_hull_meV_per_atom": 0, "magnetic_order": "antiferromagnetic"}, "run_times": {"this_property": ["r²SCAN+rVV10 single point with electric field gradients (8 atoms, 128 k-points, spin-polarised): 27 s on 16 vCPUs (Intel Xeon)."]}}